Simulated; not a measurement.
{"formula": "Hf4Co2Bi5", "space_group": "P2/m", "property": "Bader charges", "method": {"name": "r²SCAN+rVV10, with Bader's analysis of the density", "program": "our DFT code", "known_error": "In our tests on over 100 crystals, our DFT code's and VASP's mean charges of an element differed by 0.01 e in the median, and by about 0.3 e at most, in perchlorates, where our DFT code's match a calculation with all the electrons."}, "notes": ["Sites are numbered by element in the order of the structure's list, and are given only where an element's atoms differ by 0.05 e or more.", "A Bader charge is not an oxidation state: in a salt it's usually smaller, and in an alloy it also counts how the atoms share the space.", "Our own script averages the atoms' charges, and gives any maximum of the density on a bond between two like atoms of a non-metal or metalloid to those atoms.", "Electrons between the atoms, as in an electride, count as an atom's unless the density has a maximum there.", "The values leave out spin–orbit coupling.", "The remaining notes are on the crystal's structure and ground state.", "r²SCAN puts the magnetic metals Cr, Fe and Co too low in energy beside many of their compounds, so one that has been made can seem unstable, most of all where that element is among its competing phases."], "caution": "The crystal's structure or ground state is in some doubt; see the notes after the results.", "values": {"mean_charges_e": {"Hf": 1.41, "Co": -1.32, "Bi": -0.6}, "charges_of_unlike_sites_e": {"Bi1": -0.82, "Bi2": -0.51, "Bi3": -0.58}, "mean_basin_volumes_Å3": {"Hf": 16.5, "Co": 15.8, "Bi": 39.6}}, "structure": {"cell": {"a": 8.516, "b": 3.351, "c": 11.299, "beta": 113.61}, "sites": [["Hf", "2m", 0.0416, 0, 0.7907], ["Hf", "2m", 0.202, 0, 0.5489], ["Co", "2n", 0.0163, 0.5, 0.6166], ["Bi", "1b", 0, 0.5, 0], ["Bi", "2n", 0.3008, 0.5, 0.3536], ["Bi", "2n", 0.3584, 0.5, 0.8067]], "relaxed_in": "r²SCAN+rVV10", "starting_structure": "a calculated one from the Alexandria database"}, "ground_state": {"method": "r²SCAN+rVV10", "program": "our DFT code", "energy_above_hull_meV_per_atom": 143, "magnetic_order": "antiferromagnetic"}, "notes_on_the_results": {"notes": ["The remaining notes are on the crystal's structure and ground state.", "DFT often gives a metal weak moments that the real one lacks, so this one's may not be real."]}, "run_times": {"this_property": ["Our DFT code, r²SCAN+rVV10 single point with Bader charges (22 atoms, 200 k-points, spin-polarised): 4.7 min on 16 vCPUs (Intel Xeon)."]}}